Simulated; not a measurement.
{"material": "Ag(001) on Zr-ended SrZrO₃(101) (orthorhombic perovskite structure)", "family": "metal films on oxides and halides", "design": {"metal": "Ag(001)", "substrate": "SrZrO3(101):Zr"}, "interface": "Ag(001) on Zr-ended SrZrO₃(101) (orthorhombic perovskite structure)", "metal_structure": "fcc", "model": "A clean film on a clean face, at 0 K. It is strained to a common cell with at least six of its atoms to a layer, and never to a smaller one or a multiple of that, even where the two lattices match, so it usually meets the face at many different sites. The work of adhesion is the work to part them, or twice the metal's surface energy if that is less. The contact angle follows from it by the Young–Dupré equation.", "method": "r²SCAN+rVV10 with PAW at 450 eV, in the DFT code. The learned potential PET-MAD searched for the face's reconstruction and the film's placing, and DFT relaxed the lowest that it found, with the ceramic's lower half held and the film's outer layers rigid. There is no dipole correction. Each material's crystal and surface energy, and an insulator's band edges, were calculated once beforehand, and aren't among this design's timed runs.", "check_against_measurements": {"summary": "The work of adhesion was compared with published wetting, mostly read at second hand (Harding 1970, Ogino 1973, Li 1992, Gladkikh 2015, and others). Nearly all is of liquid drops, whose works were divided by 0.78, the median ratio of the liquids' measured tensions to the calculated surface energies. On 46 pairs, changes were 0.73 J/m² off, against 0.84 for predicting none, but changes of substrate alone were no better than predicting none, and Fe, Co and Ni on silica came out about 1 J/m² too low. So the least change is supported only for a change of metal. A single contact angle, fitted to all pairs, does better, at 0.60. Pairs that reacted in the laboratory were left out, though some are allowed here, such as Ti on MgO. The angle was not scored, and the height and the barrier are unchecked. Three pairs that were found later, on Y₂O₃ and BaTiO₃, were missed by 0.4 to 0.6 J/m², and leave those figures nearly as they are. Only 16 of the listed crystals were compared, so the rest are unchecked, as are films of Sb, Bi and compounds.", "properties": {"work of adhesion": {"bar": "missed, with an error in a change of 0.73 J/m² where at most 0.45 was allowed, and 73% of signs right where 80% were needed", "least_change_taken_as_resolved": "0.8 J/m²"}}, "failed": {"a work of adhesion's change between two substrates": "an error in a change of 0.68 J/m², against a bar of 0.45 and 0.60 for predicting no change"}}, "warnings": ["This face's ending names its highest atoms, or an ionic crystal's highest cation, which needn't make up its whole outer plane."], "work_of_adhesion_J_per_m2": 1.1, "work_to_part_J_per_m2": 1.1, "work_to_part_before_sides_relax_J_per_m2": 1.18, "work_to_part_by_PET_MAD_J_per_m2": 0.74, "given_back_as_sides_relax_J_per_m2": {"film": 0.01, "ceramic": 0.07}, "contact_angle_degrees": 98, "metal_surface_energy_J_per_m2": 1.29, "ceramic_surface_energy_mean_of_both_faces_J_per_m2": 1.44, "first_layer_above_highest_ceramic_atom_angstrom": 2.3, "first_layer_to_nearest_ceramic_atom": {"Ag–Sr": {"least_angstrom": 4.76, "mean_angstrom": 4.86, "film_atoms": 8, "film_atoms_near_the_least": 8, "near_means_within_angstrom": 0.35}, "Ag–O": {"least_angstrom": 2.32, "mean_angstrom": 2.64, "film_atoms": 8, "film_atoms_near_the_least": 4, "near_means_within_angstrom": 0.35}, "Ag–Zr": {"least_angstrom": 3.29, "mean_angstrom": 3.31, "film_atoms": 8, "film_atoms_near_the_least": 8, "near_means_within_angstrom": 0.35}}, "in_the_top_angstrom_of_a_cell_of_the_bare_face": "8 O and 4 Zr", "area_angstrom2": 67.2, "film_principal_strains": [0.0064, 0.0045], "angle_as_laid_between_film_shortest_in_plane_bond_and_face_shortest_repeat_degrees": 44.9, "k_mesh": [3, 3, 1], "electron_barrier_with_HSE06_edges_eV": 1.78, "ceramic_HSE06_gap_on_its_mesh_eV": 5.34, "barrier_range_over_the_middle_atoms_eV": 0.39, "barrier_definition": "The bulk's HSE06 conduction edge, lined up on the electrostatic potential at the slab's middle atoms, less the slab's r²SCAN+rVV10 Fermi level. The range is the span of those atoms' line-ups. That span is between single sites of a thin, relaxed slab, and isn't the mean's error. In 173 test designs the innermost atoms alone moved the mean by at most about 0.25 eV.", "bulk_HSE06_and_r2SCAN_edges_seconds_on_16_CPUs": 61, "crystals": ["SrZrO₃ is indexed in Pnma, with a = 5.824 Å, b = 8.187 Å, c = 5.776 Å, as DFT relaxed it. It started from the Crystallography Open Database's entry 1528398, which PET-MAD relaxed first."], "registry": "Every atom of the first layer ends atop one O of the ceramic, within 0.11 Å sideways.", "structure_relaxed_by_PET_MAD": {"cell_angstrom": [[0.0, 8.187, 0.0], [-8.203, 0.0, 0.0], [0.0, 0.0, 25.861]], "elements": ["Sr", "Sr", "O", "O", "O", "O", "Sr", "Sr", "O", "O", "O", "O", "Zr", "Zr", "Zr", "Zr", "O", "O", "O", "O", "Sr", "Sr", "O", "O", "O", "O", "Sr", "Sr", "O", "O", "O", "O", "Zr", "Zr", "Zr", "Zr", "O", "O", "O", "O", "Ag", "Ag", "Ag", "Ag", "Ag", "Ag", "Ag", "Ag", "Ag", "Ag", "Ag", "Ag", "Ag", "Ag", "Ag", "Ag", "Ag", "Ag", "Ag", "Ag", "Ag", "Ag", "Ag", "Ag", "Ag", "Ag", "Ag", "Ag", "Ag", "Ag", "Ag", "Ag"], "positions_angstrom": [[-2.002, 6.142, 5.512], [-6.499, 6.141, 5.531], [-3.818, 3.743, 5.502], [-3.817, 0.35, 5.502], [-0.202, 4.5, 5.5], [-0.201, 7.784, 5.501], [-5.771, 2.047, 5.718], [-1.976, 2.047, 5.717], [-7.9, 2.047, 7.051], [-6.089, 4.44, 7.231], [-6.089, 7.843, 7.231], [-3.619, 6.141, 7.321], [-8.147, 0.014, 7.489], [-8.147, 4.08, 7.488], [-4.026, 8.182, 7.489], [-4.026, 4.1, 7.489], [-4.418, 2.047, 7.766], [-1.981, 3.769, 7.832], [-1.981, 0.325, 7.832], [-0.16, 6.141, 7.92], [-6.192, 6.141, 9.528], [-2.062, 6.141, 9.61], [-7.815, 3.778, 9.592], [-7.813, 0.317, 9.593], [-4.313, 4.393, 9.617], [-4.314, 7.889, 9.616], [-1.883, 2.048, 9.758], [-5.998, 2.047, 9.821], [-3.933, 2.046, 11.292], [-1.964, 4.161, 11.231], [-1.964, 8.121, 11.229], [-8.071, 6.14, 11.195], [-4.013, 8.164, 11.587], [-8.123, -0.013, 11.576], [-8.123, 4.107, 11.574], [-4.013, 4.117, 11.588], [-0.065, 2.046, 11.778], [-6.068, 3.997, 11.802], [-6.067, 0.099, 11.802], [-3.993, 6.14, 11.884], [-3.978, 10.239, 14.22], [-1.973, 8.178, 14.233], [-8.182, 10.237, 14.178], [-6.09, 8.203, 14.185], [-4.007, 6.143, 14.226], [-1.972, 12.299, 14.233], [-8.159, 6.145, 14.229], [-6.09, 12.276, 14.184], [-4.052, 12.289, 16.238], [-1.97, 10.238, 16.26], [-8.108, 12.271, 16.24], [-6.086, 10.238, 16.215], [-4.052, 8.188, 16.238], [-1.987, 6.145, 16.27], [-8.109, 8.206, 16.24], [-6.076, 6.144, 16.222], [-4.029, 10.237, 18.324], [-1.978, 8.19, 18.324], [-8.13, 10.237, 18.324], [-6.08, 8.19, 18.324], [-4.029, 6.144, 18.324], [-1.978, 12.284, 18.324], [-8.13, 6.144, 18.324], [-6.08, 12.284, 18.324], [-4.029, 12.284, 20.361], [-1.978, 10.237, 20.361], [-8.13, 12.284, 20.361], [-6.08, 10.237, 20.361], [-4.029, 8.19, 20.361], [-1.978, 6.144, 20.361], [-8.13, 8.19, 20.361], [-6.08, 6.144, 20.361]]}, "structure_relaxed_by_DFT": {"cell_angstrom": [[0.0, 8.187, 0.0], [-8.203, 0.0, 0.0], [0.0, 0.0, 25.861]], "elements": ["Sr", "Sr", "O", "O", "O", "O", "Sr", "Sr", "O", "O", "O", "O", "Zr", "Zr", "Zr", "Zr", "O", "O", "O", "O", "Sr", "Sr", "O", "O", "O", "O", "Sr", "Sr", "O", "O", "O", "O", "Zr", "Zr", "Zr", "Zr", "O", "O", "O", "O", "Ag", "Ag", "Ag", "Ag", "Ag", "Ag", "Ag", "Ag", "Ag", "Ag", "Ag", "Ag", "Ag", "Ag", "Ag", "Ag", "Ag", "Ag", "Ag", "Ag", "Ag", "Ag", "Ag", "Ag", "Ag", "Ag", "Ag", "Ag", "Ag", "Ag", "Ag", "Ag"], "positions_angstrom": [[-2.002, 6.142, 5.512], [-6.499, 6.141, 5.531], [-3.818, 3.743, 5.502], [-3.817, 0.35, 5.502], [-0.202, 4.5, 5.5], [-0.201, 7.784, 5.501], [-5.771, 2.047, 5.718], [-1.976, 2.047, 5.717], [-7.9, 2.047, 7.051], [-6.089, 4.44, 7.231], [-6.089, 7.843, 7.231], [-3.619, 6.141, 7.321], [-8.147, 0.014, 7.489], [-8.147, 4.08, 7.488], [-4.026, 8.182, 7.489], [-4.026, 4.1, 7.489], [-4.418, 2.047, 7.766], [-1.981, 3.769, 7.832], [-1.981, 0.325, 7.832], [-0.16, 6.141, 7.92], [-6.187, 6.14, 9.509], [-2.069, 6.14, 9.598], [-7.817, 3.762, 9.581], [-7.817, 0.332, 9.581], [-4.318, 4.393, 9.603], [-4.317, 7.886, 9.603], [-1.876, 2.047, 9.758], [-5.991, 2.047, 9.819], [-3.922, 2.046, 11.31], [-1.967, 4.17, 11.233], [-1.967, 8.111, 11.233], [-8.063, 6.141, 11.185], [-4.014, 8.163, 11.568], [-8.122, -0.014, 11.55], [-8.122, 4.108, 11.549], [-4.014, 4.118, 11.568], [-0.092, 2.047, 11.78], [-6.071, 3.976, 11.787], [-6.071, 0.117, 11.787], [-4.017, 6.14, 11.861], [-3.981, 10.236, 14.16], [-1.972, 8.175, 14.176], [-8.179, 10.235, 14.126], [-6.086, 8.196, 14.135], [-4.001, 6.141, 14.179], [-1.972, 12.296, 14.176], [-8.156, 6.142, 14.181], [-6.086, 12.275, 14.135], [-4.046, 12.28, 16.136], [-1.971, 10.236, 16.177], [-8.112, 12.27, 16.136], [-6.088, 10.236, 16.141], [-4.046, 8.191, 16.136], [-1.982, 6.142, 16.19], [-8.112, 8.201, 16.136], [-6.074, 6.142, 16.151], [-4.029, 10.236, 18.171], [-1.978, 8.189, 18.171], [-8.13, 10.236, 18.171], [-6.08, 8.189, 18.171], [-4.029, 6.142, 18.171], [-1.978, 12.283, 18.171], [-8.13, 6.142, 18.171], [-6.08, 12.283, 18.171], [-4.029, 12.283, 20.208], [-1.978, 10.236, 20.208], [-8.13, 12.283, 20.208], [-6.08, 10.236, 20.208], [-4.029, 8.189, 20.208], [-1.978, 6.142, 20.208], [-8.13, 8.189, 20.208], [-6.08, 6.142, 20.208]]}, "run_times": ["search of a film's placings with PET-MAD (72 atoms): 61 s on 16 vCPUs (AMD EPYC).", "r²SCAN+rVV10 relaxation of a slab, 5 runs (32 to 72 atoms): 66 to 167 s each on 16 vCPUs (AMD EPYC, Intel Xeon).", "r²SCAN+rVV10 levels of a slab (72 atoms): 38 s on 16 vCPUs (AMD EPYC)."]}